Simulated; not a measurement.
{"formula": "Rb2CrSnBr6", "space_group": "I4/mmm", "property": "plasma frequency and Fermi velocity", "method": {"name": "r²SCAN+U+rVV10 (U = 1 eV on Cr)", "program": "The DFT code and BoltzTraP2 26.3.1", "known_error": "In our tests on 28 metals, its plasma frequencies missed the measured ones by 13% in the median and were mostly too high, most of all in the magnets Fe and FeSn, at 1.7 and 2.6 times the measured."}, "notes": ["BoltzTraP2 interpolated the bands from 100 irreducible k-points. The sums over the Fermi surface are at 300 K, without spin–orbit coupling. The plasma frequency is Drude's, unscreened. All electrons are taken to have one mean free path λ, which isn't calculated. Correlations that make electrons heavier are left out.", "These figures depend on the U, and this method can leave a real Mott insulator metallic.", "These are the figures of the magnetic order that is given, and can change much with that order.", "The remaining notes are on the crystal's structure and ground state.", "r²SCAN+U+rVV10 can choose the wrong magnetic order, or give one to a crystal that really has none.", "With a U, an order of the d orbitals can distort a crystal far more than it really does."], "caution": "Some of these results are doubtful; see the notes after them.", "values": {"plasma_frequency_eV": 1.44, "rms_fermi_velocity_1e5_m_per_s": 4.23, "resistivity_times_mean_free_path_1e-16_ohm_m2": 110, "lowest_plasma_frequency_eV": 1.42, "highest_plasma_frequency_eV": 1.46, "resistivity_times_mean_free_path_along_best_axis_1e-16_ohm_m2": 84.9, "resistivity_times_mean_free_path_along_worst_axis_1e-16_ohm_m2": 130}, "structure": {"cell": {"a": 7.822, "c": 10.86}, "sites": [["Rb", "4d", 0, 0.5, 0.25], ["Cr", "2a", 0, 0, 0], ["Sn", "2b", 0, 0, 0.5], ["Br", "4e", 0, 0, 0.2352], ["Br", "8h", 0.2409, 0.2409, 0]], "relaxed_in": "r²SCAN+U+rVV10 (U = 1 eV on Cr)", "starting_structure": "a calculated one from the Open Quantum Materials Database"}, "ground_state": {"method": "r²SCAN+U+rVV10", "program": "dft", "energy_above_hull_meV_per_atom": 54, "magnetic_order": "antiferromagnetic"}, "notes_on_the_results": {"notes": ["The plasma frequency is 1.42 eV in the ab plane and 1.46 along c, with a root mean square of 1.44. On their own k-mesh, these sums have 0.15 states per eV and atom at the Fermi level.", "The resistivity times λ is 130 × 10⁻¹⁶ Ω m² in the ab plane and 84.9 along c, with a harmonic mean of 110.", "In this method it has few carriers, whose number rests on a slight overlap of the bands, so these figures are only rough.", "The remaining notes are on the crystal's structure and ground state.", "The crystal's relaxation began in space group Fm-3m with 10 atoms in the primitive cell, and didn't keep that symmetry.", "Against the structure on which the magnetic orders were first compared, the lowest one's relaxation strains the crystal by up to 1.1% and shifts atoms by up to 0.04 Å.", "The crystal comes out as a metal with its U, which suits insulators: a U favours moments, and an order of charges or orbitals that would open a gap can be missed."]}, "run_times": {"this_property": ["r²SCAN+U+rVV10 single point with band energies, 5 runs (20 atoms, 216 k-points, spin-polarised): from 73 s (bands at 100 k-points) to 3.5 min (bands at 320 k-points) on 16 vCPUs (Intel Xeon), summing to 10 min.", "BoltzTraP2, band interpolation and Boltzmann transport, 3 runs (20 atoms, 4 bands): from 3 s (20 irreducible k-points) to 3 s (100 irreducible k-points) on 4 vCPUs (AMD EPYC), summing to 9 s.", "Together these used 2.8 vCPU-hours."]}}